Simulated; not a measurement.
{"formula": "Ag2SnSe3", "space_group": "Fdd2", "property": "spin–orbit splittings at the band edges", "method": {"name": "r²SCAN with spin–orbit coupling", "program": "dft", "known_error": "In our tests on 11 semiconductors with no atom heavier than tellurium, r²SCAN's split-off energies were typically 5% under the measured ones (in Carrier and Wei, arXiv:cond-mat/0403409), while its gaps are usually too narrow, and its spin splittings have had only one test against measurement (Sakano et al., arXiv:1205.3005)."}, "notes": ["The bands, and so the gap, were made self-consistent with spin–orbit coupling, with no atom moved.", "Coordinates of k are in the reciprocal axes of the conventional cell.", "The remaining notes are on the crystal's structure and ground state.", "r²SCAN+rVV10 puts Cu's and Ag's filled d levels too high, so such a compound's gap is typically 0.6 to 1.1 eV too narrow, and can close."], "caution": "Some of these results are doubtful; see the notes after them.", "values": {"r²SCAN_gap_without_the_coupling_eV": 0.39, "r²SCAN_gap_with_the_coupling_eV": 0.38, "valence_top_at": "near k = (0.04, 1, 1)", "conduction_bottom_at": "Γ", "valence_spin_splitting_meV": 10, "valence_spin_splitting_coefficient_α_eV_Å": 0.16, "conduction_spin_splitting_meV": 0, "conduction_spin_splitting_coefficient_α_eV_Å": 0.14}, "measured": ["Measured on Ag2SnSe3 (phase not stated): band gap 0.81 eV (293 K, photoelectric measurements).", "Measured on Ag2SnSe3 (phase not stated): band gap 0.84 eV (77 K, photoelectric gap, photoconductivity).", "Measured on Ag2SnSe3 (phase not stated): band gap 0.81 eV (293 K, photoelectric gap, photoconductivity)."], "structure": {"cell": {"a": 8.654, "b": 26.114, "c": 11.165}, "sites": [["Ag", "8a", 0, 0, 0], ["Ag", "8a", 0, 0, 0.4082], ["Ag", "16b", 0.0912, 0.1908, 0.4692], ["Sn", "16b", -0.0194, 0.3372, 0.468], ["Se", "16b", -0.0308, 0.4189, 0.3344], ["Se", "16b", 0.0478, 0.0952, 0.363], ["Se", "16b", 0.0284, 0.2409, 0.8351]], "relaxed_in": "r²SCAN+rVV10", "starting_structure": "a calculated one from the Alexandria database"}, "ground_state": {"method": "r²SCAN+rVV10", "program": "dft", "energy_above_hull_meV_per_atom": 18, "magnetic_order": "none"}, "notes_on_the_results": {"notes": ["r²SCAN's gap with the coupling, 0.38 eV, is well under HSE06's with spin–orbit coupling, 0.88, which can make the spin splittings many times too large.", "Without the coupling, neither edge is a threefold level that lies clear of the other bands, so no split-off energy is given.", "Spins at the valence edge: the band's two branches lie 9.6 meV apart. The edge lies 0.030 Å⁻¹ from the zone-boundary point k = (0, 1, 1), where time reversal makes them meet, and 2.7 meV higher than the band there. Near that point they part by 2αk, with a linear coefficient α of 0.16 eV Å along [1 0 0], 0.09 along [0 0 1], and next to nothing at right angles to both. The spins keep mostly to one axis, along [0 1 0]. Their component along it makes up 100% of their squared length, with each direction of k weighted by its splitting squared. But the spin–orbit field that splits the branches keeps less to one axis than the spins do, since they follow it more fully along some axes than along others. The field's share, which is the largest α² over the sum of α² along α's three principal axes, is 75%, and counts as the overall share. Rashba's pattern makes up 50% of the spins' squared length, with the same weights.", "Spins at the conduction edge: the band's two branches lie within 1 meV of each other. Near Γ they part by 2αk, with a linear coefficient α of 0.14 eV Å along [0 1 0], 0.08 along [1 0 0], and next to nothing at right angles to both. The spins circle round the point at right angles to k, in Rashba's pattern. Their component along any one axis makes up at most 72% of their squared length, with each direction of k weighted by its splitting squared. Rashba's pattern makes up 95% of the spins' squared length, with the same weights.", "The remaining notes are on the crystal's structure and ground state.", "The crystal's relaxation moved far from the starting structure."]}, "run_times": {"this_property": ["r²SCAN single point (24 atoms, 25 k-points): 48 s on 4 vCPUs (AMD EPYC).", "r²SCAN single point (24 atoms, 72 k-points): 36 s on 16 vCPUs (AMD EPYC).", "r²SCAN single point with band energies, 3 runs (24 atoms, 48 k-points): from 28 s (bands at 10 k-points) to 67 s (bands at 63 k-points) on 16 vCPUs (AMD EPYC), summing to 2.2 min.", "r²SCAN+SOC single point with band energies (24 atoms, 24 k-points, with a search for the band edges over many further k-points): 4.2 min on 16 vCPUs (AMD EPYC).", "Together these used 1.9 vCPU-hours."]}}